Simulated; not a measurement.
{"subject": "A step of wet etching: the Ga–N bond of Ga(OH)F(H₂O)–NHGa(OH)₂(H₂O), attacked in water by water, with 3 further water molecules", "context": "The cluster is a free molecule that stands for one site of GaN, with no lattice to hold it. A metal starts with at most four neighbours here, fewer than it has in many solids, and so may react far more easily than its film. Its levels include its uptake of water, which is taken to be fast, so they aren't like for like with a nonmetal's. It can take up only the case's own few waters, which it shares with any second metal, so it may still have too few. The etchant is met in rinses and every aqueous bath. Clusters and etchants are crossed systematically, so this needn't be a workable etch, and one step's rate isn't a film's etch rate.", "cluster_smiles": "[OH][Ga]([OH])(<-[OH2])[NH:2][Ga:1]([OH])(<-[OH2])[F]", "etchant_smiles": "[OH2:3]", "numbered_atoms": "1 is the centre, 2 leaves it, and 3 or an atom like it attacks. Protons on N, O, S and halogens are free to move, so the names are of the starting forms.", "total_charge": 0, "method": {"search": "A learned potential (OrbMol-v2), with a correction for the solvent that we fitted to DFT, searched at random for the complexes, intermediates and saddles, with protons passing directly or by way of the other molecules. It kept only paths on which the named etchant breaks the named bond, though a water may bind the centre too, and which leave the cluster's other bonds whole. So an attack by another of the molecules, on another bond or on a capping group may be faster. It also left out structures with a further bridge to a metal, which can be much lower. Most of that search ran on a quicker network that we taught to copy the potential, which then refined the lowest. A second search tried more of the waters on each metal, and other ways of sharing them and their protons, at the minima and saddles of the likelier paths, and a third did so again at those that then seemed to decide the barrier. DFT converged those that seemed clearly lower, and ωB97M-V chose among them. B3LYP-D4 binds each of a metal's ligands about 10 kJ/mol more weakly than ωB97M-V. That, and its liking for H₃O⁺, were then allowed for in choosing those forms, the paths and the side wells. All structures are closed shells, so no path by way of radicals, or of the solid's own electrons and holes, was searched.", "structures_and_vibrations": "B3LYP-D4 in PySCF, in a C-PCM continuum of water with SMD's radii (but at least 2 Å for metals), then converged the lowest candidates, followed each saddle downhill to both its ends by relaxations in short steps, and gave the vibrations, by differences of its forces. Its basis is def2-SVP on H to F, and def2-TZVP on heavier atoms without the main groups' f functions, with diffuse functions on N, chalcogens and halogens. Every structure, vibration and energy here is from DFT or beyond. ", "energies": "Final energies are single points by PySCF, in the def2-TZVPD basis with density fitting, in SMD's continuum of water at 25 °C, with SMD18's radii for Br and I and at least 2 Å for each metal. Elements past Kr have def2's scalar-relativistic core potentials, and there is no other relativity, no spin–orbit coupling and no counterpoise correction. The second continuum is C-PCM, with 1.2 times the van der Waals radii (1.32 Å for H, and at least 2.4 Å for metals) and no surface tensions. The values in a vacuum are on the same structures. There most ions with two or more negative charges don't bind their last electrons, which only the basis holds in. CCSD(T) is a composite estimate of its basis limit in a vacuum, with ωB97M-V's solvation energy added: Hartree–Fock in quadruple zeta, MP2's correlation extrapolated from triple and quadruple zeta (both by PySCF), and Psi4's DLPNO-CCSD(T) less its local MP2 in triple zeta, with its normal cut-offs, but for a tight one on pairs and looser ones on triples. The bases are jun-cc-pV(n+d)Z for H, B to F and Al to Cl, cc-pwCVnZ for the d block, and aug-cc-pwCVnZ less its highest diffuse shell for the heavier p block, with core potentials from Cu on. The d block's outer cores and the heavier p block's d shells are correlated, and other cores are frozen. On 14 small reactions of ours, the local approximation was 0.014 eV (0.6% of their mean size) from canonical CCSD(T) on average, and at most 0.04 eV (3%), and bound every complex a little too weakly.", "charges_and_bond_orders": "Charges, Wiberg's bond orders (both in intrinsic atomic orbitals) and frontier levels are ωB97M-V's in SMD. Atoms are numbered by their lines in that point's own structure, and angles are in degrees.", "free_energies": "A free energy adds to each method's energy the zero-point and thermal terms of a rigid rotor and harmonic oscillator, with Grimme's free-rotor entropy for soft modes, at 1 mol/L. Each state is the lowest arrangement that was found for it, with no symmetry number or entropy of conformers, so values are for one bond. Changes of conformer and of hydrogen bonds, the moves of protons away from an intermediate's centre or within the reactants' and products' complexes, and a metal's uptake of water are all taken to be fast.", "barriers_and_rates": "The barrier is the largest rise in free energy along the path, from the separate reactants, their complex, or any intermediate that is reached before that rise's top. B3LYP-D4, with estimated thermal terms, judges which minima off the path are so reached. But where such a minimum seemed deep enough to raise the barrier, and its way in lay within about 30 kJ/mol of that top, ωB97M-V at 25 °C settles it for all methods. Every method's barrier is along the path that is lowest by ωB97M-V, which needn't be its own lowest. Rates are Eyring's, with no tunnelling or recrossing. The continuum is that of pure water at 25 °C at every temperature, which is a rough stand-in for a hot or concentrated bath, and its own entropy is counted in the energy. Bringing molecules together costs a gas's entropy here, so a barrier from the separate reactants probably grows too fast with temperature, by roughly 15 kJ/mol in 100 K, and these rates give no reliable activation energy."}, "known_errors": "These calculations missed their check against measurements, in every method. On 31 measured rates of molecules in water, ωB97M-V's barriers are 13 kJ/mol (17%) off on average, which is over a hundredfold in rate. It orders 49 of 53 clearly different pairs of molecules' rates rightly, but its differences are about as far off as the measured ones are large. Against 19 etch rates of Si, Ge and their compounds, each taken as one site's barrier, it's 27 kJ/mol (30%) off, and orders only 16 of 21 clear pairs rightly, so it doesn't predict selectivities. Its 22 activation energies are 30 kJ/mol (51%) too low on average. No molecule tested an oxidation, fluoride's attack on Si, or any bond of Si or Ge but Si–O, and nothing tested HfO₂, ZrO₂, a low-k film or any III–V compound but AlN. For metals, ωB97M-V's barriers are 15 kJ/mol (29%) too low on average for eight exchanges on dissolved Al and Ga. Against nine etch rates of metals' oxides they are 44 (54%) too low, and order only 8 of 14 clear pairs rightly. In our own tests, three new searches in place of the one, with an earlier and less thorough way of following them up, moved 102 barriers by 4 kJ/mol (6%) on average, 13 of them by over 10, and by at most 26. Converging and vibrating the structures again in a triple-zeta basis on every atom moved 21 smaller cases' barriers by 1.2 kJ/mol (1.4%) on average, and by at most 4. The forces leave out the grid's response. Adding it, on a finer grid, moved 34 structures' free energies by 0.3 kJ/mol on average (0.4% of a typical barrier), and by at most 3.", "separate_reactants": {"about": "The zero of every level is the cluster alone at 1 mol/L, and the etchant together with its waters at 13.8 mol/L, which is pure water's 55.3 shared among such clusters, each in the continuum. The cluster's form has NH₂(Ga)(Ga) and OH(Ga) in place of the named form's NH(Ga)(Ga) and OH₂(Ga), since none was found that is clearly lower by ωB97M-V. Its metal has taken up no more water there, so the other levels include any that it then binds.", "cluster": {"centre": "Ga6", "centre's_charge": 1.42, "centre's_neighbours": [{"atoms": "Ga6–N5", "group": "NH₂(Ga), which leaves", "length_ang": 1.97, "bond_order": 0.52, "charge": -0.96, "hydrogen_bonds_accepted": 0}, {"atoms": "Ga6–O7", "group": "OH", "length_ang": 1.871, "bond_order": 0.59, "charge": -0.86, "hydrogen_bonds_accepted": 1, "angle_from_the_leaving_atom": 103}, {"atoms": "Ga6–O8", "group": "OH", "length_ang": 1.834, "bond_order": 0.71, "charge": -0.94, "hydrogen_bonds_accepted": 0, "angle_from_the_leaving_atom": 114}, {"atoms": "Ga6–F9", "group": "F", "length_ang": 1.825, "bond_order": 0.57, "charge": -0.64, "hydrogen_bonds_accepted": 0, "angle_from_the_leaving_atom": 108}], "highest_filled_eV": -10.938, "lowest_empty_eV": 0.304, "imaginary_modes_counted_as_real_per_cm": ["13i"]}, "etchant_with_its_waters": {"molecules": "4 H₂O", "highest_filled_eV": -11.552}}, "mechanism": "hydrolysis, in which the metal's uptake of water isn't counted as a step of its own", "lowest_path_found": [{"point": "the reactants' complex", "molecules": "Ga₂H₈NO₅F + 4 H₂O", "free_energy_at_25_C_kJ_per_mol": {"ωB97M-V": -2.6, "PBE0-D3(BJ)": -12.5, "r²SCAN-D4": -14.7, "LC-ωPBE-D3(BJ)": -4.7, "ωB97M-V in C-PCM": -6.8}, "energy_without_thermal_terms_by_ωB97M-V_kJ_per_mol": -68.0, "centre": "Ga6", "centre's_charge": 1.4, "centre's_neighbours": [{"atoms": "Ga6–N5", "group": "NH₂(Ga), which leaves", "length_ang": 1.966, "bond_order": 0.52, "charge": -0.95, "hydrogen_bonds_accepted": 0}, {"atoms": "Ga6–O7", "group": "OH", "length_ang": 1.842, "bond_order": 0.66, "charge": -0.9, "hydrogen_bonds_accepted": 1, "angle_from_the_leaving_atom": 113}, {"atoms": "Ga6–O8", "group": "OH", "length_ang": 1.847, "bond_order": 0.66, "charge": -0.89, "hydrogen_bonds_accepted": 1, "angle_from_the_leaving_atom": 107}, {"atoms": "Ga6–F9", "group": "F", "length_ang": 1.838, "bond_order": 0.56, "charge": -0.65, "hydrogen_bonds_accepted": 0, "angle_from_the_leaving_atom": 105}]}, {"point": "saddle 1", "what": "Between the two ends of its descents, Ga6–N5 breaks.", "unstable_mode_per_cm": "90i", "that_mode_mostly_changes": ["N5–Ga6"], "free_energy_at_25_C_kJ_per_mol": {"ωB97M-V": 50.9, "PBE0-D3(BJ)": 46.6, "r²SCAN-D4": 39.2, "LC-ωPBE-D3(BJ)": 56.1, "ωB97M-V in C-PCM": 37.5}, "energy_without_thermal_terms_by_ωB97M-V_kJ_per_mol": -9.6, "centre": "Ga6", "centre's_charge": 1.37, "centre's_neighbours": [{"atoms": "Ga6–N5", "group": "NH₂(Ga), which leaves", "length_ang": 3.003, "bond_order": 0.1, "charge": -0.98, "hydrogen_bonds_accepted": 0}, {"atoms": "Ga6–O7", "group": "OH", "length_ang": 1.877, "bond_order": 0.58, "charge": -0.87, "hydrogen_bonds_accepted": 1, "angle_from_the_leaving_atom": 81}, {"atoms": "Ga6–O8", "group": "OH", "length_ang": 1.876, "bond_order": 0.58, "charge": -0.87, "hydrogen_bonds_accepted": 1, "angle_from_the_leaving_atom": 78}, {"atoms": "Ga6–F9", "group": "F", "length_ang": 1.854, "bond_order": 0.53, "charge": -0.66, "hydrogen_bonds_accepted": 0, "angle_from_the_leaving_atom": 176}, {"atoms": "Ga6–O10", "group": "OH", "length_ang": 1.841, "bond_order": 0.68, "charge": -0.95, "hydrogen_bonds_accepted": 0, "angle_from_the_leaving_atom": 74}]}, {"point": "the products' complex", "molecules": "GaH₆NO₃ + GaH₄O₃F + 3 H₂O", "free_energy_at_25_C_kJ_per_mol": {"ωB97M-V": -15.4, "PBE0-D3(BJ)": -25.1, "r²SCAN-D4": -30.3, "LC-ωPBE-D3(BJ)": -16.8, "ωB97M-V in C-PCM": -23.5}, "energy_without_thermal_terms_by_ωB97M-V_kJ_per_mol": -79.1, "centre": "Ga6", "centre's_charge": 1.44, "centre's_neighbours": [{"atoms": "Ga6–N5", "group": "NH₃(Ga), which leaves", "length_ang": 3.99, "bond_order": 0, "charge": -0.79, "hydrogen_bonds_accepted": 0}, {"atoms": "Ga6–O7", "group": "OH", "length_ang": 1.845, "bond_order": 0.63, "charge": -0.86, "hydrogen_bonds_accepted": 2}, {"atoms": "Ga6–O8", "group": "OH", "length_ang": 1.839, "bond_order": 0.67, "charge": -0.89, "hydrogen_bonds_accepted": 1}, {"atoms": "Ga6–F9", "group": "F", "length_ang": 1.821, "bond_order": 0.58, "charge": -0.64, "hydrogen_bonds_accepted": 0}, {"atoms": "Ga6–O10", "group": "OH₂", "length_ang": 1.906, "bond_order": 0.5, "charge": -0.74, "hydrogen_bonds_accepted": 0}]}], "barrier": {"at_25_C_kJ_per_mol": {"ωB97M-V": 53.5, "PBE0-D3(BJ)": 59.1, "r²SCAN-D4": 54.0, "LC-ωPBE-D3(BJ)": 60.8, "ωB97M-V in C-PCM": 44.3}, "range_over_the_methods_kJ_per_mol": 16.5, "that_range_as_percent_of_ωB97M-V's_barrier": 31, "by_ωB97M-V_it_runs": "from the reactants' complex to saddle 1", "its_parts_by_ωB97M-V_kJ_per_mol": {"energy_in_a_vacuum": 70.7, "the_continuum": -12.3, "zero_point_energy": -6.1, "thermal_enthalpy": -1.4, "minus_T_times_entropy": 2.6}, "the_same_rise_by_the_structures'_B3LYP-D4_kJ_per_mol": 62.4}, "rates": [{"celsius": 25, "barrier_by_ωB97M-V_kJ_per_mol": 53.5, "log10_of_the_rate_per_second_in_pure_water": {"ωB97M-V": 3.4, "PBE0-D3(BJ)": 2.4, "r²SCAN-D4": 3.3, "LC-ωPBE-D3(BJ)": 2.1, "ωB97M-V in C-PCM": 5.0}}, {"celsius": 80, "barrier_by_ωB97M-V_kJ_per_mol": 61.7, "log10_of_the_rate_per_second_in_pure_water": {"ωB97M-V": 3.7, "PBE0-D3(BJ)": 4.1, "r²SCAN-D4": 4.8, "LC-ωPBE-D3(BJ)": 3.0, "ωB97M-V in C-PCM": 5.7}}, {"celsius": 160, "barrier_by_ωB97M-V_kJ_per_mol": 77.5, "log10_of_the_rate_per_second_in_pure_water": {"ωB97M-V": 3.6, "PBE0-D3(BJ)": 4.1, "r²SCAN-D4": 5.0, "LC-ωPBE-D3(BJ)": 3.0, "ωB97M-V in C-PCM": 5.2}}], "net_reaction": {"about": "That bond's reaction with the neutral reagent, between separate molecules in the continuum with no explicit water, each at 1 mol/L but for water, which is pure. The form of [OH][Ga]([OH])(<-[OH2])[NH][Ga]([OH])(<-[OH2])[F] that is used has NH₂(Ga)(Ga) and OH(Ga) in place of the named form's NH(Ga)(Ga) and OH₂(Ga), since none was found that is clearly lower by ωB97M-V. The form of [NH2][Ga]([OH])([OH])<-[OH2] that is used has NH₃(Ga) and OH(Ga) in place of the named form's NH₂(Ga) and OH₂(Ga), since none was found that is clearly lower by ωB97M-V. Against eight measured equilibria, ωB97M-V's net reactions are 28 kJ/mol (109%) too favourable for the four in which HF replaces a borate's OH, and 6 (47%) off on average for the rest.", "smiles": "O + [OH][Ga]([OH])(<-[OH2])[NH][Ga]([OH])(<-[OH2])[F] >> [NH2][Ga]([OH])([OH])<-[OH2] + [OH][Ga]([OH])(<-[OH2])[F]", "free_energy_at_25_C_kJ_per_mol": {"ωB97M-V": -4.9, "PBE0-D3(BJ)": 1.9, "r²SCAN-D4": -1.8, "LC-ωPBE-D3(BJ)": -1.0, "CCSD(T)": -6.9, "ωB97M-V in C-PCM": 0.2}, "energy_without_thermal_terms_by_ωB97M-V_kJ_per_mol": 19.8}, "starts_in_the_search": 11861, "series": ["M(OH)F(H₂O)–NHM(OH)₂(H₂O), in which what changes is the element M", "Ga(OH)F(H₂O)–NHGa(OH)₂(H₂O) with each etchant"], "structures_ang": {"the separate cluster": ["O -1.006 2.679 -1.173", "Ga -0.917 1.040 -0.368", "O -2.308 0.341 0.593", "O -0.546 -0.262 -1.807", "N 0.690 0.874 0.736", "Ga 1.418 -0.942 0.970", "O 1.210 -1.701 -0.728", "O 0.675 -1.863 2.370", "F 3.200 -0.784 1.328", "H -1.899 2.882 -1.491", "H -3.154 0.422 0.128", "H -0.225 0.135 -2.634", "H 0.174 -0.942 -1.479", "H 1.424 1.472 0.338", "H 1.056 -2.658 -0.704", "H 0.492 1.266 1.664", "H -0.283 -1.960 2.257"], "the reactants' complex": ["O -1.486 0.227 2.606", "Ga -0.043 0.102 1.464", "O 1.659 0.352 2.109", "O -0.147 -1.652 0.675", "N -0.348 1.437 0.071", "Ga 0.228 1.052 -1.768", "O 1.914 0.312 -1.847", "O -1.086 0.008 -2.540", "F 0.255 2.687 -2.606", "O 3.421 1.263 0.278", "O -2.265 -1.639 -0.775", "O -3.677 -0.103 1.029", "O 1.791 -2.175 -0.959", "H -1.451 -0.409 3.335", "H 1.970 -0.369 2.677", "H 0.637 -1.895 0.073", "H -0.997 -1.737 0.104", "H 0.108 2.309 0.363", "H 2.497 0.718 -1.163", "H -0.798 -0.411 -3.365", "H -1.352 1.650 0.050", "H 3.445 2.227 0.375", "H 2.803 0.947 0.989", "H -2.847 -1.066 -0.218", "H -1.899 -1.040 -1.482", "H -3.939 0.779 0.726", "H -2.923 0.052 1.656", "H 2.630 -2.376 -0.516", "H 1.900 -1.251 -1.339"], "saddle 1": ["O -1.351 -0.886 0.246", "Ga 0.152 -0.324 1.315", "O 0.869 -1.903 1.932", "O 1.390 0.399 0.013", "N -0.436 1.199 2.224", "Ga -1.517 2.814 -0.065", "O 0.227 2.527 -0.694", "O -2.598 1.282 -0.130", "F -2.251 3.877 -1.395", "O -1.676 3.880 1.427", "O -0.713 -2.054 -2.020", "O 1.943 -1.479 -1.775", "O 2.379 -3.260 0.167", "H -1.128 -1.340 -0.627", "H 1.331 -1.788 2.776", "H 1.639 -0.223 -0.731", "H 0.969 1.264 -0.370", "H 0.322 1.662 2.731", "H 0.295 2.747 -1.636", "H -1.912 -0.042 0.028", "H -3.170 1.296 -0.913", "H 2.198 -2.206 -1.139", "H -1.330 3.364 2.172", "H 0.250 -1.848 -2.100", "H -1.166 0.993 2.908", "H 1.951 -4.116 0.014", "H 2.650 -1.418 -2.434", "H 1.817 -2.803 0.851", "H -1.135 -1.615 -2.775"], "the products' complex": ["O -1.707 -0.373 2.324", "Ga -0.442 -1.466 1.520", "O 0.027 -2.991 2.445", "O -1.088 -1.726 -0.203", "N 1.297 -0.494 1.391", "Ga 0.190 1.090 -2.100", "O 1.387 1.427 -0.737", "O 0.793 -0.224 -3.235", "F -0.267 2.621 -2.973", "O -1.429 0.540 -1.257", "O -2.008 1.875 0.876", "O 0.411 3.178 1.083", "O 0.923 -2.580 -1.892", "H -1.556 -0.272 3.276", "H -0.743 -3.548 2.635", "H -0.406 -2.145 -0.780", "H -1.330 -0.421 -0.852", "H 1.500 0.021 2.253", "H 2.285 1.602 -1.056", "H 1.322 0.190 0.606", "H 0.265 -0.285 -4.046", "H 2.070 -1.151 1.248", "H -1.693 1.127 -0.461", "H -1.187 2.403 1.030", "H -1.926 1.097 1.492", "H 0.846 2.566 0.434", "H 0.853 3.009 1.928", "H 0.721 -3.311 -2.495", "H 0.894 -1.762 -2.454"]}, "run_times": ["search by a learned potential (OrbMol-v2) plus a model of solvation (29 atoms): 632 s on 32 vCPUs (AMD EPYC).", "convergence of saddles, with the descents to their ends, by B3LYP-D4 in C-PCM water, in PySCF (29 atoms): 1,153 s on 16 vCPUs (AMD EPYC).", "relaxation of the lowest candidates by B3LYP-D4 in C-PCM water, in PySCF, 2 runs (29 atoms): 447 to 480 s each on 16 vCPUs (AMD EPYC).", "search by a learned potential (OrbMol-v2) plus a model of solvation, 10 runs (11 to 29 atoms): 32 to 822 s each on 16 vCPUs (AMD EPYC, Intel Xeon).", "vibrations by B3LYP-D4 in C-PCM water, in PySCF, 3 runs (29 atoms): 752 to 943 s each on 32 vCPUs (AMD EPYC, Intel Xeon).", "def2-TZVPD single points in PySCF, in four functionals in SMD water, and in ωB97M-V also in C-PCM and a vacuum, 3 runs (29 atoms): 637 to 973 s each on 8 vCPUs (AMD EPYC).", "relaxation of the lowest candidates by B3LYP-D4 in C-PCM water, in PySCF (17 atoms): 261 s on 8 vCPUs (Intel Xeon).", "vibrations by B3LYP-D4 in C-PCM water, in PySCF (17 atoms): 430 s on 16 vCPUs (AMD EPYC).", "relaxation of the lowest candidates by B3LYP-D4 in C-PCM water, in PySCF, 4 runs (3 to 12 atoms): 17 to 157 s each on 4 vCPUs (AMD EPYC, Intel Xeon).", "vibrations by B3LYP-D4 in C-PCM water, in PySCF, 4 runs (3 to 12 atoms): 7 to 235 s each on 4 vCPUs (AMD EPYC, Intel Xeon).", "search by a learned potential (OrbMol-v2) plus a model of solvation, 2 runs (3 to 9 atoms): 10 to 130 s each on 4 vCPUs (AMD EPYC).", "def2-TZVPD single points in PySCF, in four functionals in SMD water, and in ωB97M-V also in C-PCM and a vacuum, 5 runs (3 to 17 atoms): 18 to 381 s each on 4 vCPUs (AMD EPYC)."]}